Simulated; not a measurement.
{"subject": "A step of wet etching: the As–O bond of As(OH)₂–OAs(OH)₂, attacked in water by OH⁻, with 3 further water molecules", "context": "The cluster is a free molecule that stands for one site of the native oxide of a III–V compound of As, with no lattice to hold it. The etchant is met in TMAH, KOH and ammonia baths. Clusters and etchants are crossed systematically, so this needn't be a workable etch, and one step's rate isn't a film's etch rate.", "cluster_smiles": "O[As](O)[O:2][As:1](O)O", "etchant_smiles": "[OH-:3]", "numbered_atoms": "1 is the centre, 2 leaves it, and 3 or an atom like it attacks. Protons on N, O, S and halogens are free to move, so the names are of the starting forms.", "total_charge": -1, "method": {"search": "A learned potential (OrbMol-v2), with a correction for the solvent that we fitted to DFT, searched at random for the complexes, intermediates and saddles, with protons passing directly or by way of the other molecules. It kept only paths on which the named etchant breaks the named bond, though a water may bind the centre too, and which leave the cluster's other bonds whole. So an attack by another of the molecules, on another bond or on a capping group may be faster. Most of that search ran on a quicker network that we taught to copy the potential, which then refined the lowest. All structures are closed shells, so no path by way of radicals, or of the solid's own electrons and holes, was searched.", "structures_and_vibrations": "B3LYP-D4 in PySCF, in a C-PCM continuum of water with SMD's radii (but at least 2 Å for metals), then converged the lowest candidates, followed each saddle downhill to both its ends by relaxations in short steps, and gave the vibrations, by differences of its forces. Its basis is def2-SVP on H to F, and def2-TZVP on heavier atoms without the main groups' f functions, with diffuse functions on N, chalcogens and halogens. Every structure, vibration and energy here is from DFT or beyond. ", "energies": "Final energies are single points by PySCF, in the def2-TZVPD basis with density fitting, in SMD's continuum of water at 25 °C, with SMD18's radii for Br and I and at least 2 Å for each metal. Elements past Kr have def2's scalar-relativistic core potentials, and there is no other relativity, no spin–orbit coupling and no counterpoise correction. The second continuum is C-PCM, with 1.2 times the van der Waals radii (1.32 Å for H, and at least 2.4 Å for metals) and no surface tensions. The values in a vacuum are on the same structures. There most ions with two or more negative charges don't bind their last electrons, which only the basis holds in. CCSD(T) is a composite estimate of its basis limit in a vacuum, with ωB97M-V's solvation energy added: Hartree–Fock in quadruple zeta, MP2's correlation extrapolated from triple and quadruple zeta (both by PySCF), and Psi4's DLPNO-CCSD(T) less its local MP2 in triple zeta, with its normal cut-offs, but for a tight one on pairs and looser ones on triples. The bases are jun-cc-pV(n+d)Z for H, B to F and Al to Cl, cc-pwCVnZ for the d block, and aug-cc-pwCVnZ less its highest diffuse shell for the heavier p block, with core potentials from Cu on. The d block's outer cores and the heavier p block's d shells are correlated, and other cores are frozen. On 14 small reactions of ours, the local approximation was 0.014 eV (0.6% of their mean size) from canonical CCSD(T) on average, and at most 0.04 eV (3%), and bound every complex a little too weakly.", "charges_and_bond_orders": "Charges, Wiberg's bond orders (both in intrinsic atomic orbitals) and frontier levels are ωB97M-V's in SMD. Atoms are numbered by their lines in that point's own structure, and angles are in degrees.", "free_energies": "A free energy adds to each method's energy the zero-point and thermal terms of a rigid rotor and harmonic oscillator, with Grimme's free-rotor entropy for soft modes, at 1 mol/L. Each state is the lowest arrangement that was found for it, with no symmetry number or entropy of conformers, so values are for one bond. Changes of conformer and of hydrogen bonds, the moves of protons away from an intermediate's centre or within the reactants' and products' complexes, and a metal's uptake of water are all taken to be fast.", "barriers_and_rates": "The barrier is the largest rise in free energy along the path, from the separate reactants, their complex, or any intermediate that is reached before that rise's top. B3LYP-D4, with estimated thermal terms, judges which minima off the path are so reached. But where such a minimum seemed deep enough to raise the barrier, and its way in lay within about 30 kJ/mol of that top, ωB97M-V at 25 °C settles it for all methods. Every method's barrier is along the path that is lowest by ωB97M-V, which needn't be its own lowest. Rates are Eyring's, with no tunnelling or recrossing. The continuum is that of pure water at 25 °C at every temperature, which is a rough stand-in for a hot or concentrated bath, and its own entropy is counted in the energy. Bringing molecules together costs a gas's entropy here, so a barrier from the separate reactants probably grows too fast with temperature, by roughly 15 kJ/mol in 100 K, and these rates give no reliable activation energy."}, "known_errors": "These calculations missed their check against measurements, in every method. On 31 measured rates of molecules in water, ωB97M-V's barriers are 13 kJ/mol (17%) off on average, which is over a hundredfold in rate. It orders 49 of 53 clearly different pairs of molecules' rates rightly, but its differences are about as far off as the measured ones are large. Against 19 etch rates of Si, Ge and their compounds, each taken as one site's barrier, it's 27 kJ/mol (30%) off, and orders only 16 of 21 clear pairs rightly, so it doesn't predict selectivities. Its 22 activation energies are 30 kJ/mol (51%) too low on average. No molecule tested an oxidation, fluoride's attack on Si, or any bond of Si or Ge but Si–O, and nothing tested HfO₂, ZrO₂, a low-k film or any III–V compound but AlN. Water's own path also runs in such a bath, so a barrier above water's doesn't mean that this etchant slows the step. In our own tests, three new searches in place of the one, with an earlier and less thorough way of following them up, moved 102 barriers by 4 kJ/mol (6%) on average, 13 of them by over 10, and by at most 26. Converging and vibrating the structures again in a triple-zeta basis on every atom moved 21 smaller cases' barriers by 1.2 kJ/mol (1.4%) on average, and by at most 4. The forces leave out the grid's response. Adding it, on a finer grid, moved 34 structures' free energies by 0.3 kJ/mol on average (0.4% of a typical barrier), and by at most 3.", "separate_reactants": {"about": "The zero of every level is the cluster alone at 1 mol/L, and the etchant together with its waters at 1 mol/L, each in the continuum.", "cluster": {"centre": "As5", "centre's_charge": 1.36, "centre's_neighbours": [{"atoms": "As5–O4", "group": "O(As), which leaves", "length_ang": 1.821, "bond_order": 0.78, "charge": -0.9, "hydrogen_bonds_accepted": 0}, {"atoms": "As5–O6", "group": "OH", "length_ang": 1.848, "bond_order": 0.74, "charge": -0.83, "hydrogen_bonds_accepted": 1, "angle_from_the_leaving_atom": 98}, {"atoms": "As5–O7", "group": "OH", "length_ang": 1.797, "bond_order": 0.83, "charge": -0.86, "hydrogen_bonds_accepted": 0, "angle_from_the_leaving_atom": 99}], "highest_filled_eV": -9.56, "lowest_empty_eV": 1.063}, "etchant_with_its_waters": {"molecules": "OH⁻ + 3 H₂O", "highest_filled_eV": -9.85}}, "mechanism": "associative: the centre takes a new group, and the bond breaks afterwards", "lowest_path_found": [{"point": "the reactants' complex", "molecules": "As₂H₃O₅⁻ + 4 H₂O", "free_energy_at_25_C_kJ_per_mol": {"ωB97M-V": -8.7, "PBE0-D3(BJ)": -14.4, "r²SCAN-D4": -18.8, "LC-ωPBE-D3(BJ)": -7.6, "ωB97M-V in C-PCM": -29.7}, "energy_without_thermal_terms_by_ωB97M-V_kJ_per_mol": -81.1, "centre": "As5", "centre's_charge": 1.29, "centre's_neighbours": [{"atoms": "As5–O4", "group": "O(As), which leaves", "length_ang": 1.86, "bond_order": 0.71, "charge": -0.93, "hydrogen_bonds_accepted": 0}, {"atoms": "As5–O6", "group": "O", "length_ang": 1.729, "bond_order": 1.0, "charge": -0.96, "hydrogen_bonds_accepted": 3, "angle_from_the_leaving_atom": 101}, {"atoms": "As5–O7", "group": "OH", "length_ang": 1.868, "bond_order": 0.7, "charge": -0.84, "hydrogen_bonds_accepted": 1, "angle_from_the_leaving_atom": 96}]}, {"point": "saddle 1", "what": "Between the two ends of its descents, As5–O8 forms.", "unstable_mode_per_cm": "69i", "that_mode_mostly_changes": ["As5–O8"], "free_energy_at_25_C_kJ_per_mol": {"ωB97M-V": 37.2, "PBE0-D3(BJ)": 36.5, "r²SCAN-D4": 27.4, "LC-ωPBE-D3(BJ)": 43.3, "ωB97M-V in C-PCM": 13.9}, "energy_without_thermal_terms_by_ωB97M-V_kJ_per_mol": -33.6, "centre": "As5", "centre's_charge": 1.32, "centre's_neighbours": [{"atoms": "As5–O4", "group": "O(As), which leaves", "length_ang": 1.853, "bond_order": 0.72, "charge": -0.92, "hydrogen_bonds_accepted": 0}, {"atoms": "As5–O6", "group": "OH", "length_ang": 1.836, "bond_order": 0.75, "charge": -0.84, "hydrogen_bonds_accepted": 1, "angle_from_the_leaving_atom": 91}, {"atoms": "As5–O7", "group": "OH", "length_ang": 1.84, "bond_order": 0.75, "charge": -0.81, "hydrogen_bonds_accepted": 2, "angle_from_the_leaving_atom": 94}, {"atoms": "As5–O8", "group": "OH", "length_ang": 2.548, "bond_order": 0.17, "charge": -0.93, "hydrogen_bonds_accepted": 2, "angle_from_the_leaving_atom": 165}]}, {"point": "intermediate 1", "what": "an adduct", "molecules": "As₂H₅O₆⁻ + 3 H₂O", "free_energy_at_25_C_kJ_per_mol": {"ωB97M-V": 33.1, "PBE0-D3(BJ)": 30.0, "r²SCAN-D4": 21.5, "LC-ωPBE-D3(BJ)": 38.8, "ωB97M-V in C-PCM": 2.6}, "energy_without_thermal_terms_by_ωB97M-V_kJ_per_mol": -26.7, "centre": "As5", "centre's_charge": 1.3, "centre's_neighbours": [{"atoms": "As5–O4", "group": "O(As), which leaves", "length_ang": 2.038, "bond_order": 0.48, "charge": -0.93, "hydrogen_bonds_accepted": 1}, {"atoms": "As5–O6", "group": "OH", "length_ang": 1.84, "bond_order": 0.75, "charge": -0.84, "hydrogen_bonds_accepted": 1, "angle_from_the_leaving_atom": 86}, {"atoms": "As5–O7", "group": "OH", "length_ang": 1.84, "bond_order": 0.75, "charge": -0.84, "hydrogen_bonds_accepted": 1, "angle_from_the_leaving_atom": 87}, {"atoms": "As5–O8", "group": "OH", "length_ang": 2.103, "bond_order": 0.45, "charge": -0.86, "hydrogen_bonds_accepted": 2, "angle_from_the_leaving_atom": 171}], "imaginary_modes_counted_as_real_per_cm": ["22i"]}, {"point": "held point 1", "what": "No clearly lower saddle was found for this part, in which As5–O4 breaks. So B3LYP-D4 held that bond at a series of lengths, and relaxed each structure from its neighbour, starting from an arrangement that the learned potential had searched for. All of that scan lies under a minimum with the bond whole, in another arrangement, so this is that minimum, with the bond held. Any barrier between the two arrangements isn't counted.", "scan's_lengths_ang": [2.06, 2.06, 2.21, 2.37, 2.52, 2.68], "scan's_B3LYP-D4_energies_above_a_minimum_with_the_bond_whole_kJ_per_mol": [-7.9, -8.0, -14.4, -17.8, -19.3, -19.9], "free_energy_at_25_C_kJ_per_mol": {"ωB97M-V": 32.9, "PBE0-D3(BJ)": 29.8, "r²SCAN-D4": 21.3, "LC-ωPBE-D3(BJ)": 38.6, "ωB97M-V in C-PCM": 2.4}, "energy_without_thermal_terms_by_ωB97M-V_kJ_per_mol": -26.7, "note": "By ωB97M-V, with the thermal terms, it lies under a neighbouring minimum, and so is no barrier from that side.", "centre": "As5", "centre's_charge": 1.3, "centre's_neighbours": [{"atoms": "As5–O4", "group": "O(As), which leaves", "length_ang": 2.038, "bond_order": 0.48, "charge": -0.93, "hydrogen_bonds_accepted": 1}, {"atoms": "As5–O6", "group": "OH", "length_ang": 1.84, "bond_order": 0.75, "charge": -0.84, "hydrogen_bonds_accepted": 1, "angle_from_the_leaving_atom": 86}, {"atoms": "As5–O7", "group": "OH", "length_ang": 1.84, "bond_order": 0.75, "charge": -0.84, "hydrogen_bonds_accepted": 1, "angle_from_the_leaving_atom": 87}, {"atoms": "As5–O8", "group": "OH", "length_ang": 2.103, "bond_order": 0.45, "charge": -0.86, "hydrogen_bonds_accepted": 2, "angle_from_the_leaving_atom": 171}], "other_imaginary_modes_counted_as_real_per_cm": ["22i"]}, {"point": "the products' complex", "molecules": "AsH₃O₃ + AsH₂O₃⁻ + 3 H₂O", "free_energy_at_25_C_kJ_per_mol": {"ωB97M-V": -10.2, "PBE0-D3(BJ)": -14.6, "r²SCAN-D4": -20.9, "LC-ωPBE-D3(BJ)": -8.7, "ωB97M-V in C-PCM": -27.3}, "energy_without_thermal_terms_by_ωB97M-V_kJ_per_mol": -83.4, "centre": "As5", "centre's_charge": 1.29, "centre's_neighbours": [{"atoms": "As5–O4", "group": "OH(As), which leaves", "length_ang": 3.948, "bond_order": 0, "charge": -0.85, "hydrogen_bonds_accepted": 1}, {"atoms": "As5–O6", "group": "OH", "length_ang": 1.877, "bond_order": 0.68, "charge": -0.84, "hydrogen_bonds_accepted": 1}, {"atoms": "As5–O7", "group": "OH", "length_ang": 1.876, "bond_order": 0.69, "charge": -0.84, "hydrogen_bonds_accepted": 1}, {"atoms": "As5–O8", "group": "O", "length_ang": 1.708, "bond_order": 1.07, "charge": -1.0, "hydrogen_bonds_accepted": 2}]}], "barrier": {"at_25_C_kJ_per_mol": {"ωB97M-V": 46.0, "PBE0-D3(BJ)": 50.9, "r²SCAN-D4": 46.2, "LC-ωPBE-D3(BJ)": 50.9, "ωB97M-V in C-PCM": 43.6}, "range_over_the_methods_kJ_per_mol": 7.3, "that_range_as_percent_of_ωB97M-V's_barrier": 16, "by_ωB97M-V_it_runs": "from the reactants' complex to saddle 1", "its_parts_by_ωB97M-V_kJ_per_mol": {"energy_in_a_vacuum": 40.4, "the_continuum": 7.2, "zero_point_energy": -4.6, "thermal_enthalpy": -2.0, "minus_T_times_entropy": 5.1}, "the_same_rise_by_the_structures'_B3LYP-D4_kJ_per_mol": 51.4}, "rates": [{"celsius": 25, "barrier_by_ωB97M-V_kJ_per_mol": 46.0, "log10_of_the_rate_per_second_with_1_mol_per_L_of_etchant": {"ωB97M-V": 4.7, "PBE0-D3(BJ)": 3.9, "r²SCAN-D4": 4.7, "LC-ωPBE-D3(BJ)": 3.9, "ωB97M-V in C-PCM": 5.1}, "log10_of_the_dilute_rate_constant_from_the_separate_reactants_by_ωB97M-V_L_per_mol_s": 6.3}, {"celsius": 80, "barrier_by_ωB97M-V_kJ_per_mol": 48.5, "log10_of_the_rate_per_second_with_1_mol_per_L_of_etchant": {"ωB97M-V": 5.7, "PBE0-D3(BJ)": 5.2, "r²SCAN-D4": 5.9, "LC-ωPBE-D3(BJ)": 4.8, "ωB97M-V in C-PCM": 6.3}}], "net_reaction": {"about": "That bond's reaction with the neutral reagent, between separate molecules in the continuum with no explicit water, each at 1 mol/L but for water, which is pure. Against eight measured equilibria, ωB97M-V's net reactions are 28 kJ/mol (109%) too favourable for the four in which HF replaces a borate's OH, and 6 (47%) off on average for the rest.", "smiles": "O + O[As](O)O[As](O)O >> O[As](O)O + O[As](O)O", "free_energy_at_25_C_kJ_per_mol": {"ωB97M-V": -12.7, "PBE0-D3(BJ)": -11.5, "r²SCAN-D4": -16.2, "LC-ωPBE-D3(BJ)": -11.2, "CCSD(T)": -10.4, "ωB97M-V in C-PCM": -9.1}, "energy_without_thermal_terms_by_ωB97M-V_kJ_per_mol": 17.9}, "other_saddles_or_held_points": {"about": "These are the structures' own B3LYP-D4 energies, with no thermal terms, above the reactants' complex. None is on the paths above.", "list": [{"between": ["the products' complex", "an intermediate with the bond broken and nothing in its place"], "is_a_saddle": false, "energy_kJ_per_mol": 55.9, "changing_bonds_ang": ["As–O 3.45"]}, {"between": ["the reactants' complex", "an intermediate with the bond broken and nothing in its place"], "is_a_saddle": true, "energy_kJ_per_mol": 61.9, "changing_bonds_ang": ["O–H 1.19", "O–As 2.23", "O–H 1.24"]}, {"between": ["the reactants' complex", "the products' complex"], "is_a_saddle": true, "energy_kJ_per_mol": 71.7, "changing_bonds_ang": ["O–As 1.93", "As–O 2.42", "O–H 1.20", "O–H 1.59", "O–H 1.23"]}]}, "starts_in_the_search": 10366, "series": ["M(OH)₂–OM(OH)₂, in which what changes is the element M", "As(OH)₂–OAs(OH)₂ with each etchant"], "structures_ang": {"the separate cluster": ["O -0.747 1.045 1.390", "As 0.690 1.654 0.398", "O 1.780 0.318 0.911", "O 0.170 0.983 -1.211", "As -0.522 -0.645 -1.642", "O 0.636 -1.676 -0.636", "O -1.847 -0.708 -0.430", "H -1.339 1.792 1.585", "H 1.476 -0.529 0.504", "H 1.302 -2.069 -1.226", "H -1.599 -0.164 0.357"], "the reactants' complex": ["O -0.295 1.388 -1.244", "As -1.065 0.466 -2.616", "O -2.807 0.711 -2.186", "O -0.836 -1.214 -1.983", "As -0.566 -1.871 -0.264", "O -0.729 -0.421 0.664", "O 1.300 -1.849 -0.328", "O 2.952 1.368 1.459", "O -3.217 0.471 0.519", "O 2.377 0.544 -1.170", "O 0.829 0.073 2.746", "H -2.297 0.094 0.655", "H -2.992 0.605 -1.215", "H -0.433 0.852 -0.408", "H 1.613 -2.684 -0.715", "H 2.797 1.115 0.521", "H -3.823 -0.246 0.759", "H 2.228 0.914 1.947", "H 2.094 -0.367 -0.918", "H 1.513 0.994 -1.298", "H 0.239 -0.161 1.969", "H 1.115 -0.780 3.106"], "saddle 1": ["O -1.889 1.950 -2.264", "As -1.048 0.927 -3.513", "O 0.682 1.279 -3.067", "O -1.214 -0.678 -2.695", "As -0.736 -1.259 -1.002", "O 1.014 -0.778 -1.281", "O -1.277 0.293 -0.176", "O 0.437 -1.661 1.223", "O 2.169 0.048 2.136", "O -1.574 -0.571 2.397", "O 0.815 2.024 0.675", "H -1.756 1.537 -1.379", "H 0.964 0.691 -2.327", "H 1.419 -0.963 -0.410", "H -1.546 0.079 0.756", "H 0.582 -2.610 1.346", "H 3.033 -0.156 1.749", "H 1.547 -0.685 1.803", "H -2.293 -1.210 2.507", "H -0.783 -1.107 2.030", "H 0.106 1.465 0.294", "H 1.349 1.385 1.200"], "intermediate 1": ["O -1.209 2.655 -1.313", "As -0.465 1.750 -2.721", "O 1.300 1.965 -2.282", "O -0.685 0.095 -2.118", "As -0.244 -0.815 -0.349", "O 1.439 -0.094 -0.528", "O -1.069 0.613 0.468", "O 0.337 -1.456 1.568", "O 2.838 -0.710 1.878", "O -0.761 0.213 3.276", "O -2.609 -1.323 -3.352", "H -1.175 2.056 -0.527", "H 1.510 1.307 -1.573", "H 1.999 -0.262 0.261", "H -0.989 0.576 1.447", "H 0.092 -2.393 1.608", "H 1.929 -1.128 1.901", "H 3.454 -1.443 1.734", "H -0.055 0.760 3.652", "H -0.289 -0.516 2.779", "H -3.438 -1.070 -2.920", "H -1.911 -0.782 -2.891"], "held point 1": ["O -1.209 2.655 -1.313", "As -0.465 1.750 -2.721", "O 1.300 1.965 -2.282", "O -0.685 0.095 -2.118", "As -0.244 -0.815 -0.349", "O 1.439 -0.094 -0.528", "O -1.069 0.613 0.468", "O 0.337 -1.456 1.568", "O 2.838 -0.710 1.878", "O -0.761 0.213 3.276", "O -2.609 -1.323 -3.352", "H -1.175 2.056 -0.527", "H 1.510 1.307 -1.573", "H 1.999 -0.262 0.261", "H -0.989 0.576 1.447", "H 0.092 -2.393 1.608", "H 1.929 -1.128 1.901", "H 3.454 -1.443 1.734", "H -0.055 0.760 3.652", "H -0.289 -0.516 2.779", "H -3.438 -1.070 -2.920", "H -1.911 -0.782 -2.891"], "the products' complex": ["O 0.909 2.707 -1.000", "As 1.804 1.153 -0.801", "O 1.267 0.717 0.869", "O 0.702 0.060 -1.753", "As -2.453 1.153 0.355", "O -1.922 0.464 -1.309", "O -1.518 2.772 0.202", "O -1.266 0.333 1.268", "O 2.445 -1.654 1.539", "O -1.267 -2.364 0.879", "O 1.068 -2.533 -0.756", "H 0.007 2.699 -0.577", "H 0.255 0.598 0.974", "H -2.471 0.834 -2.020", "H -2.108 3.453 -0.162", "H -0.265 0.246 -1.586", "H 2.021 -0.772 1.377", "H 2.011 -1.998 2.335", "H -1.294 -1.382 1.021", "H -0.499 -2.495 0.282", "H 0.949 -1.646 -1.169", "H 1.624 -2.345 0.032"]}, "run_times": ["search by a learned potential (OrbMol-v2) plus a model of solvation, 5 runs (11 to 22 atoms): 75 to 1,254 s each on 16 vCPUs (AMD EPYC, Intel Xeon).", "convergence of saddles, with the descents to their ends, by B3LYP-D4 in C-PCM water, in PySCF, 6 runs (22 atoms): 332 to 870 s each on 8 vCPUs (AMD EPYC, Intel Xeon).", "relaxation of the lowest candidates by B3LYP-D4 in C-PCM water, in PySCF, 5 runs (22 atoms): 43 to 711 s each on 8 vCPUs (AMD EPYC, Intel Xeon).", "vibrations by B3LYP-D4 in C-PCM water, in PySCF, 10 runs (11 to 22 atoms): 98 to 932 s each on 16 vCPUs (AMD EPYC, Intel Xeon).", "def2-TZVPD single points in PySCF, in four functionals in SMD water, and in ωB97M-V also in C-PCM and a vacuum, 13 runs (3 to 22 atoms): 18 to 1,539 s each on 4 vCPUs (AMD EPYC, Intel Xeon).", "relaxed scan of a bond by B3LYP-D4 in C-PCM water, in PySCF (22 atoms): 343 s on 8 vCPUs (Intel Xeon).", "relaxation of the lowest candidates by B3LYP-D4 in C-PCM water, in PySCF, 4 runs (3 to 11 atoms): 17 to 191 s each on 4 vCPUs (AMD EPYC).", "vibrations by B3LYP-D4 in C-PCM water, in PySCF, 3 runs (3 to 11 atoms): 7 to 101 s each on 4 vCPUs (AMD EPYC).", "search by a learned potential (OrbMol-v2) plus a model of solvation, 2 runs (3 to 7 atoms): 10 to 149 s each on 4 vCPUs (AMD EPYC)."]}